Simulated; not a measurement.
{"formula": "Hf4Fe3Ni", "space_group": "Pmmm", "property": "orbital make-up of the electronic states", "method": {"name": "r²SCAN, with Löwdin's projections of the states", "program": "our DFT code", "known_error": "In our tests on 61 crystals, our DFT code and VASP agreed within 0.05 eV on a centre and 1 point on a share nine times in ten, but another choice of orbitals often changes a share by 10 to 60% of itself, and typically moves a centre by 0.1 eV, or by 0.3 for an early metal's d and 0.7 for a metal's p."}, "notes": ["Our DFT code projects the states on free atoms' orbitals, made orthogonal by Löwdin's method, and our own script averages over energy, so counts and shares are approximate.", "A shell's centre is the mean energy of the middle 80% of its filled states, over all its element's atoms, and its marks are the means around their 10% and 90% points. Its count includes its share of the bonds, so a formally empty shell has one too.", "Energies are from the Fermi level, and states are counted down to −12 eV, or −17 for Hf 5d. A shell may have gaps between its marks, so its centre is a mean and needn't be a level. Weight in a distant band can pull a mark far out, and the centre too.", "Densities of states are of both spins, and are converged to about 5%, except beside narrow peaks and in dips. Those at the Fermi level are averaged over about 0.1 eV, so beside a steep edge they take in its tail.", "The rest of the states lies in shells that aren't named, such as most elements' outer s, or in no orbital, as between the atoms. Most metals' empty p shells aren't projected on, so their neighbours' counts and shares take in part of that weight.", "These states are calculated without spin–orbit coupling, which would split Hf 5d.", "The remaining notes are on the crystal's structure and ground state.", "r²SCAN puts the magnetic metals Cr, Fe and Co too low in energy beside many of their compounds, so one that has been made can seem unstable, most of all where that element is among its competing phases.", "r²SCAN can give a metal moments that are too large, or that the real one lacks, and can choose the wrong order."], "structure": {"cell": {"a": 3.162, "b": 4.456, "c": 8.884}, "sites": [["Hf", "1a", 0, 0, 0], ["Hf", "1c", 0, 0, 0.5], ["Hf", "2r", 0, 0.5, 0.2451], ["Fe", "1f", 0.5, 0.5, 0], ["Fe", "2s", 0.5, 0, 0.2521], ["Ni", "1h", 0.5, 0.5, 0.5]], "relaxed_in": "r²SCAN", "starting_structure": "a calculated one from the Alexandria database"}, "values": {"filled_shells": {"Hf 5d": {"electrons_per_atom": 3.1, "centre_eV": -2.41, "lower_mark_eV": -4.2, "upper_mark_eV": -0.8}, "Fe 3d": {"electrons_per_atom": 6.9, "centre_eV": -1.57, "lower_mark_eV": -3.1, "upper_mark_eV": -0.6}, "Ni 3d": {"electrons_per_atom": 8.8, "centre_eV": -2.58, "lower_mark_eV": -3.6, "upper_mark_eV": -1.4}}, "states_at_the_fermi_level_per_eV_per_atom": 0.48, "mean_states_per_eV_per_atom_in_ranges_from_the_fermi_level": {"−1.5 to 0 eV": 1.36, "−0.3 to 0 eV": 0.6, "0 to 0.3 eV": 0.45, "0 to 1.5 eV": 0.66}, "shares_at_the_fermi_level_percent": {"Hf 5d": 35, "Fe 3d": 35, "Ni 3d": 9, "the rest": 21}, "states_at_the_fermi_level_per_eV_per_atom_of_its_element": {"Hf 5d": 0.34, "Fe 3d": 0.44, "Ni 3d": 0.34}}, "ground_state": {"method": "r²SCAN", "program": "our DFT code", "energy_above_hull_meV_per_atom": 71, "magnetic_order": "ferromagnetic"}, "notes_on_the_results": {"notes": ["Within 1.5 eV of the Fermi level the density of states, per eV and atom and averaged over about 0.1 eV, is highest (2.26) at −1.45 eV. Within 1.5 eV of the Fermi level it is lowest (0.45) at +0.20 eV."]}, "run_times": {"this_property": ["Our DFT code, r²SCAN single point with density of states (8 atoms, 352 k-points, 2,520-point k-mesh for the density of states, spin-polarised): 78 s on 16 vCPUs (AMD EPYC)."]}}